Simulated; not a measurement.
{"formula": "BaPdAg2In", "space_group": "Imm2", "property": "relaxed structure and formation energy", "method": {"name": "r²SCAN", "program": "dft", "known_error": "On alloys and other crystals with few anions or none in our tests, it missed measured formation enthalpies by 0.05 eV per atom and volumes by 1.5% on average. Its competing phases and elements may have used any of our builds. Put on one zero, their energies agreed within 0.13 meV per atom in nine of ten, but about one magnetic run in fifty ended in another state."}, "notes": ["A learned potential took the relaxation's first steps, and DFT finished it. No distortion of lower symmetry was looked for, except any that an order of spins or orbitals brings, so the crystal may be unstable against one.", "The hull is built from a list of measured and predicted phases of these elements, in the same method. Most of those were relaxed by a learned potential and then loosely by DFT, which in a few left the potential's cell as it was.", "In our tests the cohesive energies of 22 transition metals missed by 0.4 eV per atom on average, and a compound carries its elements' errors in proportion.", "The states at the Fermi level are averaged over about 0.1 eV.", "A label such as Ag1 counts that element's sites, in the structure's order.", "The formation energy is relative to bcc Ba, fcc Pd (ferromagnetic in r²SCAN, unlike the real metal; the moments lower that metal by about 10 meV per Pd atom), fcc Ag and tetragonal In.", "Our list of phases has no other structure of this formula, so none was compared."], "structure": {"cell": {"a": 4.416, "b": 4.621, "c": 12.073}, "sites": [["Ba", "2a", 0, 0, 0], ["Pd", "2a", 0, 0, 0.3897], ["Ag", "2a", 0, 0, 0.6163], ["Ag", "2b", 0, 0.5, 0.2602], ["In", "2b", 0, 0.5, 0.7585]], "relaxed_in": "r²SCAN", "before_relaxation": {"source": "a calculated one from the Alexandria database", "space_group": "Imm2", "cell": {"a": 4.38, "b": 4.691, "c": 12.341}, "sites": [["Ba", "2a", 0, 0, 0], ["Pd", "2a", 0, 0, 0.3929], ["Ag", "2a", 0, 0, 0.617], ["Ag", "2b", 0, 0.5, 0.2642], ["In", "2b", 0, 0.5, 0.7583]]}}, "values": {"formation_energy_eV_per_atom": -0.363, "energy_above_hull_meV_per_atom": 81, "cohesive_energy_eV_per_atom": 3.22, "band_gap_eV": 0.0, "states_at_fermi_level_per_eV_per_atom": 0.48, "unenhanced_sommerfeld_coefficient_mJ_per_K2_per_mol_of_atoms": 1.14, "density_g_per_cm3": 7.74, "volume_Å3_per_atom": 24.64, "magnetic_order": "none", "dimensions_of_bonding": 3, "is_polar": true, "nearest_neighbours_Å": {"Pd–In": 2.72, "Pd–Ag": 2.74, "Ba–Pd": 3.46}, "neighbours": {"Ba": "4 Pd at 3.46 Å, 8 Ag (4 at 3.49, 2 at 3.64 and 2 at 3.90 Å) and 4 In (2 at 3.72 and 2 at 3.82 Å)", "Pd": "2 In at 2.72 Å, 3 Ag (1 at 2.74 and 2 at 2.79 Å) and 4 Ba at 3.46 Å", "Ag1": "1 Pd at 2.74 Å, 2 Ag at 2.81 Å, 2 In at 2.88 Å and 4 Ba at 3.49 Å", "Ag2": "2 Pd at 2.79 Å, 2 Ag at 2.81 Å, 4 In at 3.20 Å and 4 Ba (2 at 3.64 and 2 at 3.90 Å)", "In": "2 Pd at 2.72 Å, 6 Ag (2 at 2.88 and 4 at 3.20 Å) and 4 Ba (2 at 3.72 and 2 at 3.82 Å) [distorted cuboctahedron]"}, "lowest_mixture_of_other_formulas": [{"formula": "BaAg5", "space_group": "P6/mmm", "share_of_atoms": 0.4, "formation_energy_eV_per_atom": -0.164, "structure_is_from": "the Materials Project"}, {"formula": "BaPd3In2", "space_group": "P6mm", "share_of_atoms": 0.3, "formation_energy_eV_per_atom": -0.707, "structure_is_from": "our own calculations"}, {"formula": "BaPdIn2", "space_group": "Cmcm", "share_of_atoms": 0.2, "formation_energy_eV_per_atom": -0.685, "structure_is_from": "the Materials Project"}, {"formula": "BaAg2", "space_group": "P6/mmm", "share_of_atoms": 0.1, "formation_energy_eV_per_atom": -0.291, "structure_is_from": "the Materials Project"}], "energy_above_that_mixture_meV_per_atom": 81}, "notes_on_the_results": {"notes": ["The BaAg₂ in the mixture lies 7 meV per atom below a measured form, which is in space group Imma (COD 2009180).", "No lower state came from starting with parallel spins."]}, "run_times": {"relaxation_and_ground_state": ["The learned potential PET-MAD, first guess at the structure, which DFT may not use (5 atoms): 16 s on 4 vCPUs (AMD EPYC).", "r²SCAN single point, 5 runs (5 atoms): from 12 s (72 k-points, spin-polarised) to 29 s (720 k-points) on 4 vCPUs, summing to 1.7 min.", "r²SCAN relaxation (5 atoms, 320 k-points, 6 steps): 33 s on 4 vCPUs (Intel Xeon).", "r²SCAN single point with band energies (5 atoms, 432 k-points, bands at 296 k-points): 57 s on 4 vCPUs (Intel Xeon).", "Together these used 14 vCPU-minutes."]}}